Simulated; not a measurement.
{"material": "amorphous Si₀.₆La₀.₄O₁.₈ on monolayer WSe₂", "family": "amorphous insulators on monolayer channels", "design": {"channel": "WSe2", "host": "Si", "guest": "La", "share": 0.4, "nitrogen": 0}, "what": "one periodic stack of amorphous Si₀.₆La₀.₄O₁.₈ and monolayer WSe₂, with two interfaces", "formula": "La18W12H8O85Se24Si27", "method": "A stack is periodic, with one perfect trigonal prismatic sheet of 12 formula units between the two faces of a film of the insulator. The film was melted and quenched alone by the learned potential PET-MAD, with every mass set to 25 u, and four hydrogens on each face, which extra anions balance (two H₂O in an oxide). Restraints kept it within 21 Å, the anions apart, and each hydrogen on an anion near its face. That potential, with D3's dispersion, laid the sheet on the film and set the stack's height. Then r²SCAN+rVV10 relaxed its atoms for up to about eight steps at Γ, and r²SCAN at one other k-point lined up the sheet and the film's middle by the potentials at their atoms. The insulator's edges are medians over 6 cells of the glass alone, which PET-MAD quenched and r²SCAN relaxed. They are from PBE0 with 1/ε∞ of exact exchange, in one snapshot of PET-MAD's zero-point and 300 K vibrations. The sheet is cut from the 2H crystal, as r²SCAN+rVV10 relaxes that. Its edges are the free sheet's in HSE06, each moved as spin–orbit coupling moves r²SCAN's. The code is our DFT code, but for the crystal, the spin–orbit shifts and the glass's ε∞, which are VASP's.", "check_against_measurements": {"summary": "This method failed its check, against 20 barriers for holes by photoemission on MoS₂ and WS₂ of one or more layers. A change of insulator was 1.31 eV off (root mean square), where 0.5 was allowed and predicting no change gives 1.28. The values were 1.0 eV off, and the worst, one each of TiO₂ and ZnO, 2.5 eV. Three changes of channel on silica were 0.95 eV off, against 0.57. Six conduction edges by internal photoemission were from 0.4 eV too low to 1.4 eV too high. These figures are from before hydrogen was tethered to the anions in the melt. The channel's gap, which the barrier for electrons subtracts, is unchecked, as are the density, the permittivity and the bonds.", "properties": {}}, "caveats": ["The barriers rest on the dipoles of the film's faces, which the potential and the assumed amount of hydrogen set, and the standard errors leave that out. The potential feels no long-range field, and nothing keeps a film unpolarised. So a stack's barriers are for the film's middle, between faces whose own can differ by 2 eV. An insulator that is grown on a sheet may meet it quite differently, and its screening of the sheet's gap isn't included.", "A stack has a gap if r²SCAN gives it over 0.3 eV at its one k-point. The others are averaged in, and the mean is unsound if they are the majority.", "By our own rule, a cell is partly crystallised if its cations' strongest Bragg peak is over half a perfect crystal's. Glassy ones have 0.15 to 0.4 of it, and some lie between.", "The hybrid's gaps of these glasses can miss those of real films by about 2 eV either way. Silica's is 9.9 eV against a measured 8.9 (Afanas'ev and Stesmans, 2000).", "The quick quench leaves defects in some films, such as molecules of water, or silicon with under four anions."], "against_photoemission": "This very pair wasn't compared. In the check's SiO₂ on multilayer WSe₂, the insulator's conduction edge over the channel's valence edge is 0.41 eV below one group's measured value. This design may miss by another amount.", "this_stack": {"electron_barrier_ev": 2.573, "hole_barrier_ev": 3.018, "r2scan_gap_at_one_k_point_ev": 2.296}, "mean_of_all_stacks": {"electron_barrier_ev": 2.546, "hole_barrier_ev": 3.045, "percent_with_a_gap": 100.0}, "partly_crystallised": false, "strongest_bragg_peak_of_the_cations": 0.141, "closest_pair_across_without_hydrogen": {"atoms": "Se–O", "angstrom": 2.9}, "hydrogens_on_no_anion": 0, "oxygens_with_two_or_more_hydrogens": 0, "silicons_with_under_four_anions": 0, "quench_ps": 14.7, "structure_from_learned_potential": {"lattice_angstrom": [[11.424, 0.0, 0.0], [-5.712, 9.894, 0.0], [0.0, 0.0, 27.502]], "sites_fractional": [["W", 0.1652, 0.6603, 0.0605], ["Se", 0.8322, 0.3264, 0.9998], ["Se", 0.8323, 0.3273, 0.1208], ["W", 0.3317, 0.9942, 0.0609], ["Se", 0.9995, 0.6609, 1.0], ["Se", 0.9984, 0.6601, 0.1209], ["W", 0.1656, 0.1602, 0.0606], ["Se", 0.8325, 0.8271, 0.0001], ["Se", 0.8321, 0.8263, 0.121], ["W", 0.3317, 0.4931, 0.0604], ["Se", 0.9987, 0.1597, 0.0001], ["Se", 0.9993, 0.1609, 0.1212], ["W", 0.4972, 0.8252, 0.061], ["Se", 0.1655, 0.494, 0.9999], ["Se", 0.1652, 0.4934, 0.1208], ["W", 0.4976, 0.326, 0.0603], ["Se", 0.1657, 0.9936, 0.0001], ["Se", 0.1648, 0.9937, 0.1216], ["W", 0.6656, 0.6604, 0.0604], ["Se", 0.3317, 0.3265, 0.9998], ["Se", 0.3319, 0.327, 0.121], ["W", 0.834, 0.9936, 0.061], ["Se", 0.4987, 0.6603, 0.0001], ["Se", 0.4986, 0.6595, 0.1209], ["W", 0.6651, 0.1616, 0.0604], ["Se", 0.3326, 0.8277, 0.0004], ["Se", 0.3314, 0.8267, 0.1212], ["W", 0.8327, 0.4936, 0.0602], ["Se", 0.4983, 0.1595, 0.9999], ["Se", 0.4987, 0.1608, 0.1211], ["W", 0.999, 0.8271, 0.0606], ["Se", 0.6653, 0.4934, 0.9999], ["Se", 0.6652, 0.4928, 0.1201], ["W", 0.9989, 0.3268, 0.0603], ["Se", 0.6658, 0.9917, 0.0018], ["Se", 0.6649, 0.9948, 0.12], ["O", 0.6964, 0.1516, 0.8121], ["O", 0.597, 0.4829, 0.5529], ["O", 0.6754, 0.2793, 0.5689], ["Si", 0.2152, 0.6911, 0.4109], ["O", 0.5319, 0.1979, 0.6723], ["Si", 0.4812, 0.6496, 0.6252], ["O", 0.7759, 0.0432, 0.3053], ["O", 0.3904, 0.292, 0.3309], ["Si", 0.2748, 0.3152, 0.5124], ["Si", 0.0393, 0.5622, 0.6684], ["Si", 0.3544, 0.9508, 0.7985], ["O", 0.8917, 0.769, 0.5062], ["O", 0.4035, 0.9896, 0.4539], ["O", 0.8554, 0.5695, 0.3602], ["La", 0.9997, 0.3441, 0.4423], ["Si", 0.7015, 0.8535, 0.7956], ["O", 0.6521, 0.4528, 0.7912], ["O", 0.3149, 0.5758, 0.6352], ["La", 0.2042, 0.144, 0.7343], ["O", 0.1722, 0.6943, 0.4668], ["O", 0.4595, 0.9526, 0.6464], ["O", 0.2673, 0.2871, 0.5704], ["O", 0.1897, 0.3826, 0.3836], ["Si", 0.7781, 0.7093, 0.4624], ["Si", 0.6543, 0.6376, 0.2695], ["Si", 0.8751, 0.9843, 0.4416], ["Si", 0.1947, 0.7861, 0.5167], ["O", 0.273, 0.06, 0.2805], ["Si", 0.4065, 0.0549, 0.6543], ["O", 0.6355, 0.0999, 0.5079], ["O", 0.0321, 0.9813, 0.5647], ["O", 0.8015, 0.3531, 0.4088], ["O", 0.5489, 0.9926, 0.3845], ["La", 0.1111, 0.8763, 0.6267], ["Si", 0.1647, 0.6567, 0.8327], ["O", 0.4164, 0.3146, 0.7231], ["O", 0.6475, 0.0828, 0.9049], ["O", 0.3064, 0.6644, 0.2341], ["Si", 0.4044, 0.9789, 0.3962], ["O", 0.5084, 0.6124, 0.2504], ["Si", 0.0278, 0.9208, 0.5124], ["O", 0.073, 0.995, 0.3614], ["La", 0.7115, 0.1778, 0.3418], ["La", 0.5287, 0.5465, 0.7509], ["O", 0.7799, 0.3025, 0.7293], ["O", 0.0182, 0.0098, 0.468], ["La", 0.5707, 0.2391, 0.7611], ["O", 0.371, 0.0876, 0.3709], ["O", 0.5483, 0.1917, 0.3003], ["O", 0.0317, 0.0112, 0.6669], ["O", 0.8618, 0.1265, 0.6808], ["O", 0.0897, 0.462, 0.6922], ["O", 0.3906, 0.4731, 0.5012], ["O", 0.4455, 0.9704, 0.8481], ["O", 0.4573, 0.5142, 0.3796], ["O", 0.7806, 0.5706, 0.4489], ["La", 0.4299, 0.1144, 0.523], ["La", 0.0389, 0.1713, 0.6084], ["O", 0.1352, 0.2935, 0.489], ["O", 0.9482, 0.4759, 0.6225], ["O", 0.9316, 0.5864, 0.7034], ["O", 0.3017, 0.0573, 0.7952], ["Si", 0.6968, 0.9031, 0.2782], ["O", 0.1311, 0.2876, 0.7838], ["O", 0.8796, 0.704, 0.6272], ["O", 0.739, 0.7882, 0.2944], ["La", 0.8934, 0.2127, 0.7626], ["O", 0.0629, 0.7034, 0.3025], ["O", 0.2412, 0.7873, 0.7946], ["O", 0.9367, 0.4261, 0.3103], ["O", 0.351, 0.0881, 0.6034], ["O", 0.2759, 0.8299, 0.3815], ["La", 0.1914, 0.1719, 0.4052], ["Si", 0.7619, 0.4688, 0.4034], ["O", 0.0065, 0.598, 0.8324], ["Si", 0.8113, 0.5998, 0.6723], ["O", 0.7561, 0.6388, 0.2285], ["O", 0.7062, 0.4561, 0.6494], ["O", 0.6313, 0.6697, 0.485], ["O", 0.3493, 0.8571, 0.5343], ["Si", 0.4185, 0.6761, 0.2726], ["O", 0.724, 0.7312, 0.8127], ["Si", 0.3974, 0.1526, 0.3145], ["O", 0.5645, 0.7963, 0.6491], ["La", 0.0535, 0.8988, 0.2955], ["O", 0.1657, 0.7118, 0.6631], ["O", 0.33, 0.5884, 0.3189], ["O", 0.7638, 0.9676, 0.48], ["O", 0.6027, 0.3954, 0.3889], ["O", 0.3695, 0.4513, 0.826], ["O", 0.3321, 0.5478, 0.7268], ["O", 0.4596, 0.9805, 0.7545], ["O", 0.8167, 0.8245, 0.4211], ["O", 0.3256, 0.6388, 0.4122], ["O", 0.1973, 0.5402, 0.8136], ["O", 0.836, 0.1715, 0.5768], ["La", 0.5403, 0.8845, 0.481], ["O", 0.1657, 0.9133, 0.5029], ["Si", 0.9891, 0.5769, 0.3364], ["Si", 0.5177, 0.4319, 0.351], ["O", 0.9283, 0.1201, 0.4094], ["O", 0.3204, 0.2198, 0.4824], ["Si", 0.2051, 0.4049, 0.8235], ["O", 0.2313, 0.7084, 0.8864], ["O", 0.2746, 0.0047, 0.6893], ["O", 0.7346, 0.9149, 0.2203], ["O", 0.5948, 0.7943, 0.7496], ["O", 0.0772, 0.702, 0.5552], ["O", 0.6428, 0.9073, 0.839], ["O", 0.5254, 0.5553, 0.6541], ["Si", 0.2363, 0.4685, 0.6816], ["O", 0.0806, 0.5745, 0.3837], ["O", 0.8732, 0.3517, 0.5083], ["Si", 0.3213, 0.5257, 0.373], ["La", 0.756, 0.2478, 0.6491], ["La", 0.3922, 0.7919, 0.7056], ["O", 0.1375, 0.3407, 0.8765], ["O", 0.6199, 0.5199, 0.3085], ["Si", 0.6102, 0.029, 0.8489], ["Si", 0.7608, 0.2202, 0.5383], ["O", 0.5115, 0.6619, 0.5664], ["O", 0.7642, 0.6697, 0.7135], ["La", 0.8398, 0.531, 0.5605], ["La", 0.7864, 0.8965, 0.6855], ["La", 0.8528, 0.6288, 0.7912], ["O", 0.8376, 0.9773, 0.7701], ["Si", 0.5339, 0.5649, 0.5278], ["O", 0.2039, 0.3169, 0.6694], ["O", 0.5315, 0.8312, 0.2861], ["La", 0.4649, 0.3444, 0.6311], ["H", 0.9955, 0.4316, 0.2842], ["H", 0.722, 0.9772, 0.2004], ["H", 0.7234, 0.5729, 0.2024], ["H", 0.3335, 0.7261, 0.207], ["H", 0.1484, 0.4023, 0.9023], ["H", 0.3933, 0.4128, 0.8525], ["H", 0.3152, 0.7936, 0.8869], ["H", 0.7424, 0.1324, 0.9121]]}, "structure_after_r2scan": {"lattice_angstrom": [[11.424, 0.0, 0.0], [-5.712, 9.894, 0.0], [0.0, 0.0, 27.502]], "sites_fractional": [["W", 0.1739, 0.6444, 0.0568], ["Se", 0.8418, 0.3109, 0.9956], ["Se", 0.8407, 0.3105, 0.117], ["W", 0.3419, 0.9783, 0.0568], ["Se", 0.0084, 0.6446, 0.9955], ["Se", 0.0073, 0.6437, 0.1176], ["W", 0.1743, 0.1445, 0.0569], ["Se", 0.8413, 0.8106, 0.996], ["Se", 0.8415, 0.8104, 0.1179], ["W", 0.3419, 0.4776, 0.057], ["Se", 0.0076, 0.1435, 0.9959], ["Se", 0.0081, 0.1444, 0.1179], ["W", 0.5069, 0.8088, 0.057], ["Se", 0.1749, 0.4778, 0.9964], ["Se", 0.1741, 0.4771, 0.1174], ["W", 0.5067, 0.3096, 0.0565], ["Se", 0.1745, 0.9775, 0.9962], ["Se", 0.1742, 0.9773, 0.1174], ["W", 0.6745, 0.6448, 0.0569], ["Se", 0.3406, 0.3107, 0.9959], ["Se", 0.3413, 0.3107, 0.1177], ["W", 0.8427, 0.977, 0.0571], ["Se", 0.5078, 0.6438, 0.996], ["Se", 0.508, 0.6436, 0.1181], ["W", 0.6736, 0.1449, 0.0559], ["Se", 0.3417, 0.8113, 0.9962], ["Se", 0.3408, 0.8108, 0.1174], ["W", 0.8423, 0.4779, 0.0563], ["Se", 0.5066, 0.1439, 0.9954], ["Se", 0.5082, 0.1445, 0.1175], ["W", 0.0073, 0.8099, 0.0568], ["Se", 0.6743, 0.4776, 0.9961], ["Se", 0.6744, 0.4765, 0.1167], ["W", 0.0076, 0.31, 0.0567], ["Se", 0.6747, 0.9749, 0.997], ["Se", 0.6742, 0.9793, 0.116], ["O", 0.7025, 0.1681, 0.8149], ["O", 0.5861, 0.4814, 0.5531], ["O", 0.6719, 0.2861, 0.5699], ["Si", 0.2125, 0.694, 0.4145], ["O", 0.5267, 0.2153, 0.6749], ["Si", 0.4817, 0.66, 0.6238], ["O", 0.7732, 0.0341, 0.3021], ["O", 0.3857, 0.2884, 0.3348], ["Si", 0.2692, 0.3177, 0.5127], ["Si", 0.0364, 0.5674, 0.6683], ["Si", 0.3586, 0.9568, 0.7983], ["O", 0.8855, 0.7754, 0.5071], ["O", 0.4069, 0.9812, 0.4577], ["O", 0.8449, 0.5581, 0.3593], ["La", 0.9936, 0.347, 0.4449], ["Si", 0.6981, 0.8642, 0.7944], ["O", 0.6552, 0.466, 0.7919], ["O", 0.316, 0.5863, 0.6339], ["La", 0.2048, 0.1488, 0.7357], ["O", 0.1794, 0.7011, 0.4713], ["O", 0.4893, 0.9873, 0.6464], ["O", 0.2658, 0.2935, 0.5708], ["O", 0.18, 0.3811, 0.3843], ["Si", 0.7759, 0.7121, 0.4621], ["Si", 0.6411, 0.6247, 0.2695], ["Si", 0.864, 0.9837, 0.4422], ["Si", 0.1904, 0.7954, 0.5189], ["O", 0.2833, 0.0567, 0.285], ["Si", 0.4125, 0.0695, 0.6544], ["O", 0.6357, 0.1048, 0.5102], ["O", 0.031, 0.99, 0.5646], ["O", 0.7909, 0.3488, 0.412], ["O", 0.5459, 0.9907, 0.3836], ["La", 0.1119, 0.8841, 0.6267], ["Si", 0.165, 0.6613, 0.8306], ["O", 0.4136, 0.3249, 0.7277], ["O", 0.6508, 0.0911, 0.9063], ["O", 0.3013, 0.6629, 0.2337], ["Si", 0.4052, 0.977, 0.3997], ["O", 0.4927, 0.5986, 0.2533], ["Si", 0.0226, 0.927, 0.5122], ["O", 0.0702, 0.9965, 0.3616], ["La", 0.7182, 0.1685, 0.345], ["La", 0.5272, 0.5577, 0.7515], ["O", 0.7768, 0.3082, 0.7297], ["O", 0.0105, 0.0144, 0.4675], ["La", 0.5712, 0.2508, 0.7635], ["O", 0.3712, 0.0892, 0.3772], ["O", 0.556, 0.1981, 0.3079], ["O", 0.036, 0.0214, 0.6681], ["O", 0.8615, 0.1338, 0.681], ["O", 0.0875, 0.466, 0.6908], ["O", 0.3824, 0.4759, 0.5003], ["O", 0.4483, 0.984, 0.8486], ["O", 0.4488, 0.5156, 0.3793], ["O", 0.7865, 0.577, 0.4494], ["La", 0.4304, 0.1232, 0.5231], ["La", 0.0393, 0.1809, 0.6097], ["O", 0.1272, 0.2924, 0.4904], ["O", 0.9424, 0.4813, 0.623], ["O", 0.9316, 0.5938, 0.7043], ["O", 0.297, 0.056, 0.7943], ["Si", 0.688, 0.8924, 0.2766], ["O", 0.1323, 0.2884, 0.7845], ["O", 0.8793, 0.7148, 0.629], ["O", 0.7319, 0.7782, 0.291], ["La", 0.8943, 0.2217, 0.762], ["O", 0.06, 0.6971, 0.3052], ["O", 0.2532, 0.7913, 0.7935], ["O", 0.9454, 0.421, 0.3165], ["O", 0.3537, 0.1003, 0.604], ["O", 0.2719, 0.8314, 0.3843], ["La", 0.1861, 0.1732, 0.4057], ["Si", 0.7557, 0.4671, 0.4052], ["O", 0.0193, 0.6423, 0.8391], ["Si", 0.8113, 0.6089, 0.6739], ["O", 0.7312, 0.6153, 0.2258], ["O", 0.7037, 0.4665, 0.6506], ["O", 0.626, 0.6658, 0.4835], ["O", 0.3407, 0.8699, 0.5415], ["Si", 0.4077, 0.6693, 0.2737], ["O", 0.7146, 0.7388, 0.8124], ["Si", 0.4032, 0.1533, 0.3206], ["O", 0.5662, 0.8098, 0.6449], ["La", 0.0639, 0.8986, 0.2969], ["O", 0.1647, 0.7166, 0.6625], ["O", 0.3135, 0.5844, 0.3196], ["O", 0.7546, 0.9586, 0.4829], ["O", 0.5952, 0.4021, 0.3945], ["O", 0.3639, 0.4862, 0.8244], ["O", 0.3317, 0.564, 0.7261], ["O", 0.4676, 0.9927, 0.7552], ["O", 0.8114, 0.8262, 0.4205], ["O", 0.3182, 0.6365, 0.4137], ["O", 0.1485, 0.5216, 0.8066], ["O", 0.8362, 0.1802, 0.578], ["La", 0.5345, 0.8793, 0.494], ["O", 0.16, 0.9189, 0.501], ["Si", 0.985, 0.5716, 0.3397], ["Si", 0.5114, 0.4313, 0.3538], ["O", 0.908, 0.1189, 0.4104], ["O", 0.3156, 0.223, 0.4827], ["Si", 0.1954, 0.4132, 0.8216], ["O", 0.2551, 0.6833, 0.8798], ["O", 0.2789, 0.0013, 0.6889], ["O", 0.7126, 0.8993, 0.2177], ["O", 0.5946, 0.8077, 0.7473], ["O", 0.0694, 0.7122, 0.5562], ["O", 0.6412, 0.9184, 0.8382], ["O", 0.5286, 0.5701, 0.6542], ["Si", 0.2379, 0.4806, 0.681], ["O", 0.0719, 0.5783, 0.3898], ["O", 0.8713, 0.3602, 0.5102], ["Si", 0.3115, 0.5246, 0.3737], ["La", 0.7459, 0.2484, 0.6502], ["La", 0.3958, 0.8092, 0.7026], ["O", 0.1406, 0.3564, 0.8765], ["O", 0.6132, 0.5131, 0.3103], ["Si", 0.6127, 0.0419, 0.8499], ["Si", 0.7593, 0.2281, 0.54], ["O", 0.5089, 0.6678, 0.5642], ["O", 0.7658, 0.6808, 0.7152], ["La", 0.8335, 0.5381, 0.5623], ["La", 0.7858, 0.9028, 0.6848], ["La", 0.8531, 0.6449, 0.7943], ["O", 0.8375, 0.9856, 0.7699], ["Si", 0.5271, 0.5649, 0.5263], ["O", 0.2112, 0.3304, 0.669], ["O", 0.5245, 0.8222, 0.2879], ["La", 0.4603, 0.3556, 0.6319], ["H", 0.0184, 0.423, 0.298], ["H", 0.7056, 0.968, 0.1999], ["H", 0.7055, 0.5284, 0.2119], ["H", 0.3342, 0.723, 0.2062], ["H", 0.1566, 0.4241, 0.9007], ["H", 0.3947, 0.4774, 0.8561], ["H", 0.3255, 0.7741, 0.887], ["H", 0.7401, 0.1669, 0.9107]]}, "definitions": "The barrier for holes is the channel's valence edge less the insulator's, and that for electrons is the insulator's conduction edge less the channel's. By our own rule, the glass's valence edge passes over one filled level for every 20 anions, which in oxides usually puts it 0.2 to 0.7 eV under the highest, and with nitrogen can put it further. Its conduction edge passes over up to as many empty levels that are spread over fewer than ten atoms.", "run_times": ["r²SCAN and HSE06 on the channel in our DFT code, 2 runs (3 to 12 atoms): 24 to 45 s each on 16 vCPUs (AMD EPYC, Intel Xeon).", "melt, quench and vibrations of the glass with PET-MAD, 6 runs (112 atoms): 1,949 to 2,708 s each on 4 vCPUs (AMD EPYC).", "r²SCAN relaxation of the glass in our DFT code, 6 runs (112 atoms): 209 to 543 s each on 16 vCPUs (AMD EPYC).", "levels of the glass in our DFT code, once with HSE06 and twice with dielectric-dependent PBE0, 6 runs (112 atoms): 307 to 638 s each on 16 vCPUs (AMD EPYC).", "melt and quench of the film with PET-MAD, 16 runs (138 atoms): 1,611 to 3,012 s each on 4 vCPUs (AMD EPYC).", "relaxation of the sheet on the film with PET-MAD and D3, 16 runs (174 atoms): 402 to 832 s each on 4 vCPUs (AMD EPYC).", "r²SCAN+rVV10 relaxation of the stack in our DFT code, 16 runs (174 atoms): 75 to 143 s each on 16 vCPUs (AMD EPYC, Intel Xeon)."]}